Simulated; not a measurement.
{"formula": "Cu2ZnSiS4", "space_group": "I-42m", "property": "Seebeck coefficient against doping and temperature", "of": {"carriers": "holes"}, "method": {"name": "Boltzmann equation at a constant relaxation time, on r²SCAN's bands with spin–orbit coupling", "program": "The DFT code and BoltzTraP2 26.3.1", "known_error": "In our only tests with gaps over 1 eV in r²SCAN, on three oxides and TiCoSb, whose gaps reach 2.2 eV, it fell short of all 14 measured coefficients, typically by a third."}, "notes": ["BoltzTraP2 interpolated the bands from 127 k-points that symmetry leaves distinct, and misses further points near the edges by about 1 meV.", "Each mass is that of one parabolic band with as many holes and the same conductivity or Seebeck coefficient.", "The values without an axis are for grains of all orientations side by side.", "While one sign of carrier conducts, the coefficient depends on how the relaxation time changes with energy, and not on its length. The second set of values has scattering in proportion to the density of states, which in doped crystals missed measurements by more, nearly always falling short, and sometimes had the wrong sign.", "Doping only moves the Fermi level in the static crystal's bands, which is crude at 10²¹ per cm³. Phonon drag and polarons are left out, and whether the crystal can be so doped or so heated isn't calculated.", "The remaining notes are on the crystal's structure and ground state.", "r²SCAN puts Cu's and Ag's filled d levels too high, so such a compound's gap is typically 0.6 to 1.1 eV too narrow, and can close."], "caution": "Some of these results are doubtful; see the notes after them.", "structure": {"cell": {"a": 5.225, "c": 10.486}, "sites": [["Cu", "4d", 0, 0.5, 0.25], ["Zn", "2a", 0, 0, 0], ["Si", "2b", 0, 0, 0.5], ["S", "8i", 0.2333, 0.2333, 0.3772]], "relaxed_in": "r²SCAN", "starting_structure": "a calculated one from the Alexandria database"}, "values": {"net_doping_per_cm3": [1e+18, 1e+19, 1e+20, 1e+21], "seebeck_coefficient_microvolt_per_K": {"300 K": [563, 368, 190, 90], "600 K": [702, 504, 313, 160], "900 K": [778, 580, 385, 205]}, "seebeck_coefficient_with_scattering_by_density_of_states_microvolt_per_K": {"300 K": [461, 270, 114, 2], "600 K": [587, 390, 202, 54], "900 K": [664, 468, 273, 106]}, "seebeck_coefficient_by_axis_microvolt_per_K": {"a": {"300 K": [570, 375, 198, 100], "600 K": [716, 518, 327, 172], "900 K": [790, 592, 396, 214]}, "c": {"300 K": [553, 357, 177, 66], "600 K": [673, 476, 284, 132], "900 K": [750, 552, 356, 181]}}, "conductivity_over_relaxation_time_1e18_per_ohm_m_s": {"300 K": [0.026, 0.26, 2.5, 20], "600 K": [0.021, 0.21, 2.1, 18], "900 K": [0.017, 0.17, 1.7, 15]}, "conductivity_over_relaxation_time_by_axis_1e18_per_ohm_m_s": {"a": {"300 K": [0.024, 0.24, 2.3, 21], "600 K": [0.021, 0.21, 2.1, 19], "900 K": [0.018, 0.18, 1.8, 17]}, "c": {"300 K": [0.03, 0.3, 2.8, 18], "600 K": [0.021, 0.21, 2.0, 15], "900 K": [0.015, 0.15, 1.5, 12]}}, "undoped_seebeck_coefficient_microvolt_per_K": {"900 K": -622}, "undoped_seebeck_coefficient_with_scattering_by_density_of_states_microvolt_per_K": {"900 K": -898}, "undoped_seebeck_coefficient_by_axis_microvolt_per_K": {"a": {"900 K": -633}, "c": {"900 K": -591}}, "undoped_conductivity_over_relaxation_time_1e18_per_ohm_m_s": {"900 K": 0.00028}, "undoped_conductivity_over_relaxation_time_by_axis_1e18_per_ohm_m_s": {"a": {"900 K": 0.0003}, "c": {"900 K": 0.00022}}, "undoped_carriers_of_each_sign_per_cm3": {"900 K": 2700000000000000.0}, "fermi_level_below_the_valence_band_top_eV": {"300 K": [-0.09, -0.03, 0.04, 0.17], "600 K": [-0.27, -0.15, -0.02, 0.13], "900 K": [-0.48, -0.3, -0.12, 0.08]}, "conductivity_mass_in_electron_masses": {"300 K": [1.1, 1.1, 1.1, 1.4], "600 K": [1.3, 1.3, 1.4, 1.6], "900 K": [1.6, 1.6, 1.7, 1.8]}, "seebeck_mass_in_electron_masses": {"300 K": [1.7, 1.7, 1.9, 3.2], "600 K": [2.5, 2.5, 2.6, 3.4], "900 K": [3.0, 3.0, 3.1, 3.3]}, "highest_power_factor_over_relaxation_time_1e10_W_per_m_K2_s": {"300 K": 16, "600 K": 46, "900 K": 65}, "doping_at_that_power_factor_per_cm3": {"300 K": 1e+21, "600 K": 1e+21, "900 K": 1e+21}, "seebeck_coefficient_at_that_power_factor_microvolt_per_K": {"300 K": 90, "600 K": 160, "900 K": 205}, "with_a_coefficient_of_at_least_100_microvolt_per_K": {"highest_power_factor_over_relaxation_time_1e10_W_per_m_K2_s": {"300 K": 13}, "doping_at_that_power_factor_per_cm3": {"300 K": 6e+20}, "seebeck_coefficient_at_that_power_factor_microvolt_per_K": {"300 K": 100}}, "gap_of_these_bands_eV": 1.63}, "ground_state": {"method": "r²SCAN", "program": "dft", "energy_above_hull_meV_per_atom": 0, "magnetic_order": "none"}, "notes_on_the_results": {"notes": ["The bands have a gap of 1.63 eV, against a gap of 1.65 eV without spin–orbit coupling.", "Within 0.3 eV of their top, the valence bands have maxima at Γ (one valley), at Γ (one valley, 0.04 eV lower) and at the zone-boundary point k = (0.5, 0.5, 0) (2 valleys, 0.17 eV lower). Here k is in the reciprocal axes of the conventional cell. Valleys with a barrier of under 15 meV between them count as one.", "The undoped values hang on the gap, and the coefficient above all on the assumption that electrons and holes have the same relaxation time. At 900 K they hold only for a perfect crystal, since a real one's defects can outnumber so few carriers. At 900 K the coefficient can be tens of μV/K off, since the sums count no state over 18 kT from the Fermi level. At 300 and 600 K the gap is too wide for the sums to give them.", "The highest power factor is sought among the dopings of 10¹⁷ to 10²¹ per cm³ that give the coefficient the carriers' own sign, and leave the Fermi level within 0.5 eV of the gap. At 300, 600 and 900 K it is still rising at one of those limits. At 300 K its coefficient is under 100 μV/K in size, so the carriers' own conduction of heat would leave a poor thermoelectric."]}, "run_times": {"this_property": ["r²SCAN+SOC single point with band energies, 3 runs (8 atoms, 75 k-points): from 9 s (bands at 24 k-points) to 18 s (bands at 101 k-points) on 16 vCPUs (AMD EPYC), summing to 39 s.", "BoltzTraP2, band interpolation and Boltzmann transport (8 atoms, 18 bands, 127 irreducible k-points): 7 s on 4 vCPUs (AMD EPYC).", "BoltzTraP2, band interpolation and search for valleys (8 atoms, 18 bands, 127 irreducible k-points): 2 s on 4 vCPUs (AMD EPYC).", "Together these used 11 vCPU-minutes."]}}